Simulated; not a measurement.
{"formula": "Ni5Cu2Zn2", "space_group": "P-1", "property": "electric field gradients and quadrupole couplings", "method": {"name": "r²SCAN", "program": "our DFT code", "known_error": "In our tests on 74 crystals, none a known magnet or with a U, 83 quadrupole couplings lay typically 10% from the measured ones, but small ones can be far off, and in four salts with nearly degenerate d orbitals Fe's Mössbauer splittings were mostly 1.6 to 3 times too large."}, "notes": ["The gradients are for atoms at rest. Vzz is the tensor's principal value of largest size. A coupling is the size of eQVzz/h, for the isotope's tabulated quadrupole moment Q (Stone, IAEA, INDC(NDS)-0833, 2021). A site's number counts its element's sites in the structure's order.", "The gradients are those of the magnetic state, whose order, uneven filling of the orbitals or slight distortion can give a site a gradient or an asymmetry that the structure's symmetry forbids. Where it makes a site's atoms differ, the largest is given. An NQR line leaves out the hyperfine field of that order, which would split it."], "caution": "Some of these results are doubtful; see the notes after them.", "structure": {"cell": {"a": 4.346, "b": 4.352, "c": 6.606, "alpha": 109.26, "beta": 89.8, "gamma": 119.78}, "sites": [["Ni", "1a", 0, 0, 0], ["Ni", "2i", 0.1114, 0.5549, 0.3349], ["Ni", "2i", 0.214, 0.1029, 0.6643], ["Cu", "2i", 0.4453, 0.2243, 0.3367], ["Zn", "2i", 0.3319, 0.6638, 0.0005]], "relaxed_in": "r²SCAN", "starting_structure": "a calculated one from the Alexandria database"}, "values": {"sites": {"Ni1": {"Vzz_1e21_V_per_m2": 1.88, "asymmetry": 0.7, "isotope": "61Ni", "quadrupole_coupling_size_MHz": 7.38, "highest_NQR_line_MHz": 3.98}, "Ni2": {"Vzz_1e21_V_per_m2": -0.83, "asymmetry": 0.46, "isotope": "61Ni", "quadrupole_coupling_size_MHz": 3.25, "highest_NQR_line_MHz": 1.68}, "Ni3": {"Vzz_1e21_V_per_m2": 0.87, "asymmetry": 0.46, "isotope": "61Ni", "quadrupole_coupling_size_MHz": 3.42, "highest_NQR_line_MHz": 1.77}, "Cu": {"Vzz_1e21_V_per_m2": 1.63, "asymmetry": 0.52, "Vzz_axis": "at 31° to its shortest bond (to Cu)", "isotope": "63Cu", "quadrupole_coupling_size_MHz": 8.67, "highest_NQR_line_MHz": 4.53}, "Zn": {"Vzz_1e21_V_per_m2": -1.49, "asymmetry": 0.17, "isotope": "67Zn", "quadrupole_coupling_size_MHz": 4.4, "highest_NQR_line_MHz": 1.31}}}, "ground_state": {"method": "r²SCAN", "program": "our DFT code", "energy_above_hull_meV_per_atom": 65, "magnetic_order": "ferromagnetic", "kind_of_order_is_decided_in_this_method": false}, "notes_on_the_results": {"notes": ["By Löwdin's projections, Cu's d orbitals hold 9.76 electrons, and dxy + dx²−y² − (dxz + dyz)/2 − dz² is 0.00, with z along the axis of Vzz. These counts move charge from anions to cations, so they compare only between sites with like neighbours, and to about 0.03 electron. A positive imbalance makes Vzz more positive, but uneven p orbitals, which aren't counted, often outweigh it.", "The gradient at Ni1, Ni2 and Ni3 is less sure than the known error says. In our repeats of gradients over 0.3 × 10²¹ V/m² that passed our other checks, our DFT code's and VASP's sizes differed by over a quarter at 17 of 48 sites of Ni and 12 of 44 of Ir, against 4% of all others.", "At Ni1, Ni2, Ni3 and Zn, a coarser mesh of k-points may change the gradient by up to a quarter, or by 0.04 × 10²¹ V/m² where it is small.", "The remaining notes are on the crystal's structure and ground state.", "Another structure of this formula, one from Alexandria in space group C2/m, lies 19 meV per atom below the crystal.", "The magnetic order is undecided, since the lowest states are too close to rank with confidence. DFT often gives a metal weak moments that the real one lacks, so this one's may not be real."]}, "run_times": {"this_property": ["Our DFT code, r²SCAN single point with electric field gradients, 2 runs (9 atoms, spin-polarised): 7.0 min (2,048 k-points) and 13 min (4,180 k-points) on 16 vCPUs (Intel Xeon).", "Our DFT code, r²SCAN single point (9 atoms, 1,008 k-points, spin-polarised): 5.5 min on 16 vCPUs (Intel Xeon).", "Together these used 6.9 vCPU-hours."]}}